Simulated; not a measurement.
{"formula": "La2PtGe3", "space_group": "Fmmm", "property": "optical response and colour of a metal", "method": {"name": "r²SCAN", "program": "dft", "known_error": "In our tests on 21 metals, its reflectance near 633 nm missed the measured one by 4 percentage points in the median, but by 19 to 28 in copper, TiN and AuAl₂, and in an earlier test by 38 in VN."}, "notes": ["The spectrum is that of independent particles, without local fields or spin–orbit coupling. The free electrons' damping isn't calculated, but taken as 0.1 eV. The transitions between bands are smeared by 0.1 eV, and their lifetimes, which would smooth peaks and dips, are left out.", "A reflectance is a flat surface's at normal incidence, and the colour is that of its mirror reflection in daylight. They and ε are means over polarisations. The film is free-standing and has that mean ε, and the sunlight is AM1.5G. The sphere is far smaller than the wavelength, and a value for a range is a mean over photon energy. The dip is the lowest clear local minimum from 390 to 750 nm, and its place is only rough.", "r²SCAN misplaces the f levels of La, so the transitions from or to them are unreliable.", "The lowest plasmon is taken as the first energy at which ε₁ rises through zero with an ε₂ under 2, or under 5 if that zero is sharp. The strongest peak of energy loss can lie far higher. Over 8 eV ε₁ often grazes zero, so the plasmon can be many eV wide, and another zero could have counted. Its energy hasn't been tested against measurement."], "structure": {"cell": {"a": 8.565, "b": 8.814, "c": 14.794}, "sites": [["La", "8f", 0.25, 0.25, 0.25], ["La", "8h", 0, 0.2489, 0], ["Pt", "8i", 0, 0, 0.3339], ["Ge", "8i", 0, 0, 0.1683], ["Ge", "16n", 0.2484, 0, 0.4159]], "relaxed_in": "r²SCAN", "starting_structure": "a calculated one from the Alexandria database"}, "values": {"unscreened_plasma_energy_of_free_electrons_eV": 2.83, "least_unscreened_plasma_energy_over_polarisations_eV": 2.67, "polarisation_of_plasmon_and_onset": "none, as they are those of the mean ε", "lowest_plasmon_eV": 13.48, "interband_onset_eV": null, "reflectance_percent": {"450 nm": 44, "550 nm": 46, "633 nm": 46, "650 nm": 47}, "permittivity_at_633_nm": {"ε1": 3.2, "ε2": 16}, "dip_in_reflectance": {"wavelength_nm": 470, "reflectance_percent": 44}, "interband_ε2": {"0.5 eV": 23, "0.75 eV": 25, "1 eV": 19, "1.25 eV": 23, "1.5 eV": 24, "2 eV": 16, "3 eV": 14, "5 eV": 10}, "colour_CIELAB": {"L*": 73, "a*": 0, "b*": 2, "C*": 2}, "sunlight_absorbed_by_an_opaque_piece_percent": 51, "daylight_through_a_10_nm_film_percent": 28, "width_of_hyperbolic_range_eV": 0.0, "absorption_of_a_small_sphere_in_water_um2_per_um3": {"400 to 700 nm": 13, "700 to 1350 nm": 5.8}, "mean_interband_ε2_from_800_to_2500_nm": 23}, "ground_state": {"method": "r²SCAN", "program": "dft", "energy_above_hull_meV_per_atom": 0, "magnetic_order": "none"}, "notes_on_the_results": {"notes": ["The free electrons' plasma energy is 2.83 eV (2.9 along a, 3.0 along b and 2.7 along c). The mean ε₁ first rises through zero at 0.56 eV, but with an ε₂ of 27 that is too damped to count as a plasmon. The lowest zero that is sharp, or has little loss, is the plasmon at 13.48 eV.", "Up to 8 eV, the mean ε₂ of the transitions between bands has a local peak of 24 at 1.5 eV. It is already over 1 at 0.3 eV, the lowest energy that is looked at, so no onset is given. A clear window, in which it stays under 1 just above the plasmon, is looked for only where the plasmon lies under 5 eV.", "At 633 nm, by axis, ε is 0.18 + 21i along a, 8.4 + 7.7i along b and 1.2 + 19i along c. Depending on the polarisation, it reflects 55% along a, 33% along b and 52% along c, a contrast of 22 points.", "The absorption of a small sphere of it in water has no strong, clear peak between 0.5 and 5 eV, but rises to 46 μm² per μm³ by 5 eV. The sphere's plasmon needs ε₁ near −3.5 and a small ε₂.", "From 4.25 eV to 5.95 eV, ε₁ is negative for one polarisation and positive for another, and that is the widest of several such stretches. But to count as hyperbolic it has to be larger in size than ε₂ in both, and no such range is 0.05 eV wide. Within that stretch it comes nearest at 5.44 eV, where ε is −3.1 + 7.9i along a, 2.4 + 7.9i along b and −3.0 + 7.9i along c."]}, "run_times": {"this_property": ["r²SCAN single point with independent-particle optics (12 atoms, 200 k-points, 100-point k-mesh for the optics, 221 bands, k·p interpolation between the k-points): 2.5 min on 4 vCPUs (AMD EPYC)."]}}